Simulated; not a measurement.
{"title": "Dissociative adsorption, on bare W(110): SiH₄ dissociates at its bond to H", "sort": "dissociative adsorption", "process": "Steps of this sort occur in chemical vapour and atomic layer deposition. These molecules and this surface are one of many combinations that were calculated for comparison, and need not be a working process.", "equation": "SiH₄ → SiH₃* + H*", "notation": "A star marks what is bound to the surface.", "surface": "bare W(110)", "molecules": ["SiH₄, silane"], "series": [{"series": "on several surfaces: SiH₄ dissociates at its bond to H", "what_changes": "the surface", "here": "bare W(110)"}, {"series": "on bare W(110): MH₄ dissociates at its bond to H", "what_changes": "the central atom M", "here": "Si"}, {"series": "on bare W(110): SiL₄ dissociates at its bond to L", "what_changes": "the ligand L", "here": "H"}, {"series": "on bare W(110): a precursor of Si dissociates at its bond to H", "what_changes": "the rest of the precursor", "here": "SiH₄"}, {"series": "on bare W(110): SiH₄ loses one H after another, the first as it arrives from the gas", "what_changes": "the number of ligands already lost", "here": 0}], "method": {"slab": "The slab was cut from the bulk crystal, with 4 atomic layers. The lowest 2 are held at the bulk's places. The cell has r²SCAN+rVV10's own lattice constants. For this record DFT relaxed all but the 32 held atoms of the slab's 64 (W₆₄), in a periodic cell of 10.95 by 10.95 Å at 109° (1.13 nm²) that is 25 Å high.", "dft": "Plane-wave PAW DFT in our DFT code, with a cutoff of 510 eV (around which the plane waves fade out), a 3×3 mesh of k-points centred on Γ, Gaussian smearing of 0.2 eV and a dipole correction. Each gas is one molecule in a box, at the same cutoff. Structures were converged on r²SCAN+rVV10's own forces, to 0.03 eV/Å unless a doubt says otherwise, by our optimiser, in which a learned potential only chooses the next point. Each energy is then a single point with a search for lower electronic states, magnetic ones included. The values in rev-vdW-DF2 and RPBE are such single points on r²SCAN+rVV10's structures, and not those methods' own minima or saddles. RPBE has no dispersion term, so can put a state that dispersion binds, as it does a large adsorbed molecule, far too high.", "search": "Paths were searched with the potential PET-MAD (PET-MAD-S 1.6, learned from r²SCAN without spin), with D3(BJ) added. From 8 choices of reacting atoms it relaxed 224 poses with the bonds half made, tried to climb from 32 of them to saddles, and drove the bonds from 20 other starts, and found 24 paths, repeats included. The choices were of these sorts: over one W atom; with the molecule's Si brought to a W atom bonded to ten W, and its H to a W atom bonded to ten W; with only the ligand brought to a W atom bonded to ten W. A second learned potential made 182 further searches for saddles and relaxed 200 poses of the adsorbed gas. 7 of the lowest paths were then tried in DFT. The record gives one that runs downhill from the gas if there is one, and otherwise the lowest, preferring those without side reactions. Each saddle has a negative curvature in DFT, and was followed down on both sides. A lower path, or another reaction altogether, may exist. Any barrier between the gas and the path's start wasn't searched for in DFT.", "zero_point_terms": "They are harmonic, from the vibrations of 6 atoms at and around the reacting bonds, with all the others held. Each is for r²SCAN+rVV10's own states, and needn't suit a method whose value is between others.", "warnings": "The optimiser's points go through the program's interface for dynamics, which can warn of a trajectory's energy whenever the search jumps to an unrelated structure. A real change of electronic state at a given structure shows against its single point, and is then listed as a doubt."}, "known_errors": ["This sort of step missed our check against measurements. Against 10 barriers from the gas to the dissociation of H₂, CH₄ and NH₃ on elemental metals, derived from experiments, r²SCAN+rVV10 was off by 0.34 eV on average (55% of their mean size), and too low in 9. Of 24 differences over 0.3 eV between those cases, r²SCAN+rVV10 had the right sign in 24, and was off by 0.26 eV (35%) on average. Most of the references are for a rigid face, where ours relaxes. That of H₂ on Ru is on the way in from the gas, where ours is a later saddle. No precursor was checked.", "In 97 random steps of this kind, searched with one potential, a second search with twice the tries found a path more than 0.1 eV lower, or one with no barrier, in 16, where barriers averaged 0.9 eV. Three slower ones hadn't ended, and neither search can find a mechanism that wasn't among its routes.", "On our structures, mostly of non-metals, VASP's single points repeated 133 of r²SCAN+rVV10's barriers to 0.008 eV on average (1% of their mean size), and 159 reaction energies to 0.012 eV (1%). A finer k-mesh moved such values by under 0.01 eV on average (under 1%), and by 0.17 eV at most.", "Energies are electronic ones, extrapolated to no smearing, with no zero-point, thermal or entropy terms and no spin–orbit coupling. They hold for this slab and coverage, and the slab's size wasn't varied for this case."], "reacting_bonds": {"site_and_mechanism": "with only the ligand brought to a W atom bonded to ten W", "bonds_to_break": ["Si65–H67"], "pairs_that_the_search_drew_together": ["H67–W52"]}, "outcome": "One saddle was found on the path.", "values": [{"quantity": "barrier", "definition": "The energy of the saddle less that of the path's start.", "eV": {"r²SCAN+rVV10": 0.02, "rev-vdW-DF2": 0.02, "RPBE": 0.03}, "agreement": "The slab's 2 methods with dispersion span 0.00 eV.", "zero_point_term_to_add_eV": {"r²SCAN+rVV10": -0.03}}, {"quantity": "saddle's energy from the gas", "definition": "The energy of the saddle less that of the reactants apart. It's negative where the saddle lies below the gas's level.", "eV": {"r²SCAN+rVV10": -3.12, "rev-vdW-DF2": -2.63, "RPBE": -2.03}, "agreement": "The slab's 2 methods with dispersion agree on the sign, and span 0.49 eV, or 16% of r²SCAN+rVV10's value. RPBE, without dispersion, has the same sign as r²SCAN+rVV10.", "zero_point_term_to_add_eV": {"r²SCAN+rVV10": -0.04}}, {"quantity": "reverse barrier", "definition": "The energy of the saddle less that of the path's end.", "eV": {"r²SCAN+rVV10": 0.4, "rev-vdW-DF2": 0.36, "RPBE": 0.35}, "agreement": "The slab's 2 methods with dispersion span 0.04 eV, or 10% of r²SCAN+rVV10's value.", "zero_point_term_to_add_eV": {"r²SCAN+rVV10": -0.02}}, {"quantity": "adsorption energy", "definition": "The energy of the path's start less that of the reactants apart. It's negative where the gas binds, before it reacts. Only places near the reacting sites were searched.", "eV": {"r²SCAN+rVV10": -3.14, "rev-vdW-DF2": -2.65, "RPBE": -2.06}, "agreement": "The slab's 2 methods with dispersion agree on the sign, and span 0.49 eV, or 16% of r²SCAN+rVV10's value. RPBE, without dispersion, has the same sign as r²SCAN+rVV10.", "zero_point_term_to_add_eV": {"r²SCAN+rVV10": -0.01}}, {"quantity": "reaction energy", "definition": "The energy of the path's end less that of the reactants apart. It's negative where the step releases energy. The product is the minimum in which this path ends, and may not be the lowest.", "eV": {"r²SCAN+rVV10": -3.52, "rev-vdW-DF2": -2.99, "RPBE": -2.38}, "agreement": "The slab's 2 methods with dispersion agree on the sign, and span 0.53 eV, or 15% of r²SCAN+rVV10's value. RPBE, without dispersion, has the same sign as r²SCAN+rVV10.", "zero_point_term_to_add_eV": {"r²SCAN+rVV10": -0.02}}], "rate_constants": {"about": "log₁₀ of rates in s⁻¹ over one saddle at one site, by harmonic transition-state theory. Each takes its method's energies, and r²SCAN+rVV10's quantum vibrations of the atoms that the zero-point terms cover, with those under 50 cm⁻¹ raised to that. The spread is that of the methods with dispersion. It isn't the whole error, since tunnelling, other paths, anharmonic motion and the other atoms' entropy are left out. None is given where a barrier is too low for the theory, or from a molecule that the method binds by under 3kT. They haven't been checked against measurements, and aren't rates of growth or etching.", "tables": [{"of": "Backwards from the path's end over the saddle.", "rates": [{"celsius": 100, "log10_per_second": {"r²SCAN+rVV10": 7.7, "rev-vdW-DF2": 8.3, "RPBE": 8.4}, "spread_in_decades": 0.6}, {"celsius": 200, "log10_per_second": {"r²SCAN+rVV10": 8.9, "rev-vdW-DF2": 9.3, "RPBE": 9.4}, "spread_in_decades": 0.4}, {"celsius": 300, "log10_per_second": {"r²SCAN+rVV10": 9.6, "rev-vdW-DF2": 10.0, "RPBE": 10.1}, "spread_in_decades": 0.4}, {"celsius": 400, "log10_per_second": {"r²SCAN+rVV10": 10.2, "rev-vdW-DF2": 10.5, "RPBE": 10.6}, "spread_in_decades": 0.3}]}]}, "notes": ["A separate search over sites and conformers found no product of this equation alone that lies more than 0.05 eV below this path's.", "In the potential, 13 of the 24 paths that were found reached the product with no saddle."], "states": {"about": "All of these are r²SCAN+rVV10's, unless a key names another method. An atom's number is its place in the cell, and a bonded neighbour is any atom within about 1.3 times the sum of the covalent radii, which at a saddle can be a mere contact. Energies count from the surface before the step, with any arriving gas far away. An imaginary wavenumber is from DFT's curvature along a direction that the optimiser's model gave, so its size is a lower limit. Stiff vibrations are the harmonic ones above 1300 cm⁻¹, of the atoms around the reacting bonds alone. Where a molecule has no bound empty level, its LUMO is a state of its box. A d band's centre is taken from 10 eV below the Fermi level to 5 eV above. The dipole is the whole cell's, and is positive where its positive end is on top.", "in_order": [{"state": "the surface before the step", "is": "a minimum", "bonded_neighbours_Å": {"W52": "10 W at 2.68 to 3.16"}, "bader_charges_e": {"W52": -0.06}, "work_function_eV": 4.99, "d_band_centres_from_the_fermi_level_eV": {"W52": -0.2}, "dipole_e_Å": 0.06}, {"state": "the arriving gas", "is": "a molecule of SiH₄", "lengths_Å": {"Si65–H67": 1.48}, "stiff_vibrations_per_cm": [2237, 2242, 2242, 2244], "bonded_neighbours_Å": {"Si65": "H66 1.48, H68 1.48, H67 1.48, H69 1.48", "H67": "Si65 1.48"}, "bader_charges_e": {"Si65": 2.77, "H67": -0.69}, "homo_lumo_gap_eV": {"r²SCAN+rVV10": 8.81}}, {"state": "the path's start", "is": "a minimum", "energy_eV": -3.14, "lengths_Å": {"Si65–H67": 1.75, "H67–W52": 1.81}, "stiff_vibrations_per_cm": [1551, 1660, 1677, 2233], "bonded_neighbours_Å": {"W52": "H67 1.81, Si65 2.51, 10 W at 2.72 to 3.23", "Si65": "H69 1.48, H68 1.75, H66 1.75, H67 1.75, W52 2.51, W53 2.51, W49 2.59", "H67": "Si65 1.75, W52 1.81"}, "bader_charges_e": {"W52": 0.17, "Si65": 1.56, "H67": -0.54, "sum over the atoms from the gas": -0.73}, "work_function_eV": 4.74, "dipole_e_Å": 0.21, "other_bonds_since_the_reactants": "W49–Si65, W49–H68, W52–Si65, W53–Si65 and W53–H66 formed"}, {"state": "the saddle", "is": "a saddle", "energy_eV": -3.12, "lengths_Å": {"Si65–H67": 1.92, "H67–W52": 1.79}, "imaginary_wavenumber_per_cm": 382, "stiff_vibrations_per_cm": [1544, 1602, 1714, 2232], "bonded_neighbours_Å": {"W52": "H67 1.79, Si65 2.48, 10 W at 2.72 to 3.24", "Si65": "H69 1.48, H66 1.71, H68 1.75, W52 2.48, W53 2.53, W49 2.60", "H67": "W52 1.79"}, "bader_charges_e": {"W52": 0.14, "Si65": 1.44, "H67": -0.41, "sum over the atoms from the gas": -0.76}, "work_function_eV": 4.75, "dipole_e_Å": 0.21, "other_bonds_since_the_reactants": "W49–Si65, W49–H68, W52–Si65, W53–Si65 and W53–H66 formed"}, {"state": "the path's end", "is": "a minimum", "energy_eV": -3.52, "lengths_Å": {"Si65–H67": 3.24, "H67–W52": 2.0}, "stiff_vibrations_per_cm": [1575, 1582, 2207], "bonded_neighbours_Å": {"W52": "H67 2.00, Si65 2.49, 10 W at 2.72 to 3.23", "Si65": "H69 1.48, H66 1.70, H68 1.76, W52 2.49, W53 2.54, W49 2.57", "H67": "W64 1.93, W52 2.00, W63 2.02"}, "bader_charges_e": {"W52": 0.14, "Si65": 1.25, "H67": -0.49, "sum over the atoms from the gas": -1.02}, "work_function_eV": 4.79, "dipole_e_Å": 0.18, "other_bonds_since_the_reactants": "W49–Si65, W49–H68, W52–Si65, W53–Si65, W53–H66, W63–H67 and W64–H67 formed"}]}, "structures": {"about": "Positions in Å of the reacting groups and the atoms that hold them, with the vacuum along +z. The slab is periodic in its plane, so two bonded atoms may be printed a cell apart. The minima and saddles are r²SCAN+rVV10's.", "the path's start": "W49 3.59 5.20 12.71; W52 4.55 2.54 12.69; W53 6.42 5.18 12.69; W63 2.74 0.00 12.63; W64 1.80 2.58 12.62; Si65 5.09 4.14 14.54; H66 6.32 5.39 14.48; H67 4.31 2.57 14.48; H68 3.67 5.15 14.55; H69 5.21 4.06 16.01", "the saddle": "W49 3.60 5.22 12.70; W52 4.54 2.53 12.69; W53 6.41 5.18 12.68; W63 2.74 -0.01 12.63; W64 1.81 2.59 12.64; Si65 5.07 4.10 14.53; H66 6.32 5.26 14.51; H67 3.83 2.65 14.33; H68 3.66 5.14 14.54; H69 5.12 3.96 16.00", "the path's end": "W49 3.60 5.20 12.73; W52 4.56 2.53 12.68; W53 6.42 5.18 12.67; W63 2.76 0.00 12.65; W64 1.79 2.59 12.65; Si65 5.07 4.11 14.54; H66 6.38 5.19 14.51; H67 3.10 1.67 13.73; H68 3.70 5.23 14.56; H69 5.09 3.98 16.01"}, "run_times": ["search for the step's paths with the learned potential PET-MAD and D3(BJ) (69 atoms): 1,487 s on 16 vCPUs (AMD EPYC).", "first guesses at the step's saddles with the learned potential PET-MAD and D3(BJ) (69 atoms): 139 s on 16 vCPUs (Intel Xeon).", "searches for saddles and their ends with a learned potential, and not DFT, 3 runs (69 atoms): 16 to 23 s each on one shared H100.", "turning groups about their bonds, with no energies: 2 s on 4 vCPUs (AMD EPYC).", "relaxations with a learned potential, and not DFT, 2 runs (69 atoms): 45 to 47 s each on one shared H100.", "checks of the proposed structures with the learned potential PET-MAD and D3(BJ), 2 runs (69 atoms): 13 to 34 s each on 8 vCPUs (Intel Xeon).", "r²SCAN+rVV10 relaxation in our DFT code, with the learned potential PET-MAD choosing the steps, 7 runs (64 to 69 atoms): 88 to 293 s each on 16 vCPUs (AMD EPYC).", "r²SCAN+rVV10 single point in our DFT code, with a search for lower electronic states, 10 runs (64 to 69 atoms): 440 to 852 s each on 16 vCPUs (AMD EPYC, Intel Xeon).", "r²SCAN+rVV10 relaxation of a molecule in our DFT code, with the learned potential PET-MAD choosing the steps (5 atoms): 16 s on 8 vCPUs (AMD EPYC).", "r²SCAN+rVV10 single point of a molecule in our DFT code, with a search for lower electronic states (5 atoms): 19 s on 8 vCPUs (AMD EPYC).", "r²SCAN+rVV10 search for saddles and their ends in our DFT code, with the learned potential PET-MAD choosing the steps (69 atoms): 3,576 s on 16 vCPUs (AMD EPYC).", "search for the lowest product with the learned potential PET-MAD and D3(BJ) (69 atoms): 123 s on 16 vCPUs (Intel Xeon).", "rev-vdW-DF2 single point of a molecule in our DFT code, with a search for lower electronic states (5 atoms): 16 s on 8 vCPUs (AMD EPYC).", "RPBE single point of a molecule in our DFT code, with a search for lower electronic states (5 atoms): 9 s on 8 vCPUs (AMD EPYC).", "rev-vdW-DF2 single point in our DFT code, with a search for lower electronic states (64 atoms): 357 s on 16 vCPUs (AMD EPYC).", "RPBE single point in our DFT code, with a search for lower electronic states (64 atoms): 319 s on 16 vCPUs (AMD EPYC).", "rev-vdW-DF2 single points on 3 structures in our DFT code, with a search for lower electronic states (69 atoms): 1,079 s on 16 vCPUs (AMD EPYC).", "RPBE single points on 3 structures in our DFT code, with a search for lower electronic states (69 atoms): 911 s on 16 vCPUs (AMD EPYC).", "r²SCAN+rVV10 force constants by finite differences in our DFT code, 4 runs (64 to 69 atoms): 196 to 1,115 s each on 16 vCPUs (AMD EPYC).", "r²SCAN+rVV10 force constants by finite differences in our DFT code (5 atoms): 67 s on 8 vCPUs (AMD EPYC)."]}